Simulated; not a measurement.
{"formula": "Ba2NiF6", "space_group": "I4/mmm", "property": "band gap and magnetic moments under pressure", "method": {"name": "r²SCAN+U (U = 2.4 eV on Ni), from cells of slightly less and more volume with the shape and atoms relaxed, at 0 K", "program": "dft", "known_error": "In our tests of r²SCAN on nine mostly stiff crystals without moments, the gap's dE/d ln V was on average 1.0 eV from the measured one and its dE/dP 7 meV per GPa, though a soft crystal's error per GPa can be many times that, and those tests say nothing of a magnet's slopes."}, "notes": ["The remaining notes are on the crystal's structure and ground state.", "A real form can lie above another if it is made at high pressure or temperature. DFT can also misrank two forms, as r²SCAN puts rutile above anatase, and hcp Co above bcc.", "In our tests on five chlorides and bromides, the gap in r²SCAN with a U was up to 1.5 eV too narrow. We have tested no fluoride, whose gap may be several eV too narrow.", "r²SCAN+U can choose the wrong magnetic order, or give one to a crystal that really has none."], "caution": "Some of these results are doubtful; see the notes after them.", "values": {"gap_slope_with_pressure_meV_per_GPa": -7.6, "gap_slope_with_log_volume_eV": 0.52, "least_direct_gap_slope_with_log_volume_eV": 0.3, "log_moment_slope_with_log_volume": 0.02, "hydrostatic_bulk_modulus_GPa": 68.2}, "structure": {"cell": {"a": 4.075, "c": 16.151}, "sites": [["Ba", "4e", 0, 0, 0.3499], ["Ni", "2a", 0, 0, 0], ["F", "4c", 0, 0.5, 0], ["F", "4d", 0, 0.5, 0.25], ["F", "4e", 0, 0, 0.1201]], "relaxed_in": "r²SCAN+U (U = 2.4 eV on Ni)", "starting_structure": "a calculated one from the Materials Project"}, "ground_state": {"method": "r²SCAN+U", "program": "dft", "energy_above_hull_meV_per_atom": 6, "band_gap_eV": 5.02, "magnetic_order": "antiferromagnetic"}, "notes_on_the_results": {"notes": ["With 2% less and more volume (steps of 0.02 in ln V), and the shape and atoms relaxed, in the same magnetic order, the pressure changes by +1.43 and −1.30 GPa, which is a bulk modulus of 68.2 GPa. Each 1% of volume changes a by 0.26% and c by 0.48%.", "The r²SCAN+U gap changes by −11 meV when squeezed and by +10 meV when stretched, so dE/d ln V is 0.52 eV and dE/dP is −7.6 meV per GPa.", "The least direct gap changes by −6 meV when squeezed and by +6 meV when stretched, so its dE/d ln V is 0.30 eV and its dE/dP is −4.5 meV per GPa.", "The integral of the spin density's size, which is 0.22 μB per atom, changes by −0.04% when squeezed and by +0.04% when stretched, so d ln m/d ln V is 0.02.", "A slope of under 1 eV in the volume is within the method's error, so even its sign is unsure.", "The remaining notes are on the crystal's structure and ground state.", "The crystal lies 6 meV per atom above another structure of this formula, one from our own calculations in space group P-3m1."]}, "run_times": {"this_property": ["r²SCAN+U relaxation in a fixed cell, 6 runs (18 atoms, 160 k-points, spin-polarised): from 18 s (2 steps) to 85 s (3 steps) on 16 vCPUs, summing to 3.9 min.", "r²SCAN+U single point with band energies, 3 runs (18 atoms, 160 k-points, spin-polarised): from 18 s (bands at 54 k-points) to 48 s (bands at 38 k-points) on 16 vCPUs (AMD EPYC), summing to 88 s.", "Together these used 86 vCPU-minutes."]}}